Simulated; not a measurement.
{"formula": "LiGaGeO4", "space_group": "R-3", "property": "band gap under pressure", "method": {"name": "r²SCAN, from cells of slightly less and more volume with the shape and atoms relaxed, at 0 K", "program": "dft", "known_error": "In our tests of r²SCAN on nine mostly stiff crystals without moments, the gap's dE/d ln V was on average 1.0 eV from the measured one and its dE/dP 7 meV per GPa, though a soft crystal's error per GPa can be many times that."}, "notes": ["The remaining notes are on the crystal's structure and ground state.", "A real form can lie above another if it is made at high pressure or temperature. DFT can also misrank two forms, as r²SCAN puts rutile above anatase, and hcp Co above bcc.", "The gap in r²SCAN is typically 20 to 30% too narrow, by our tests."], "structure": {"cell": {"a": 13.945, "c": 9.292}, "sites": [["Li", "18f", 0.0216, 0.2105, 0.2453], ["Ga", "18f", 0.0168, 0.2125, 0.9184], ["Ge", "18f", 0.0222, 0.2159, 0.5814], ["O", "18f", -0.0058, 0.6605, 0.7633], ["O", "18f", 0.0805, 0.2073, 0.743], ["O", "18f", 0.0966, 0.2203, 0.0744], ["O", "18f", 0.0948, 0.2071, 0.4297]], "relaxed_in": "r²SCAN", "starting_structure": "a measured one from the Crystallography Open Database"}, "values": {"gap_slope_with_pressure_meV_per_GPa": 44.1, "gap_slope_with_log_volume_eV": -3.63, "least_direct_gap_slope_with_log_volume_eV": -3.63, "hydrostatic_bulk_modulus_GPa": 82.2}, "ground_state": {"method": "r²SCAN", "program": "dft", "energy_above_hull_meV_per_atom": 32, "band_gap_eV": 3.56, "magnetic_order": "none"}, "notes_on_the_results": {"notes": ["With 2% less and more volume (steps of 0.02 in ln V), and the shape and atoms relaxed, the pressure changes by +1.72 and −1.57 GPa, which is a bulk modulus of 82.2 GPa. Each 1% of volume changes a by 0.36% and c by 0.29%.", "The r²SCAN gap changes by +75 meV when squeezed and by −70 meV when stretched, so dE/d ln V is −3.63 eV and dE/dP is 44.1 meV per GPa.", "The least direct gap changes by +75 meV when squeezed and by −70 meV when stretched, so its dE/d ln V is −3.63 eV and its dE/dP is 44.2 meV per GPa.", "The remaining notes are on the crystal's structure and ground state.", "The crystal lies 32 meV per atom above another structure of this formula, one built by analogy with a form of LiGaSiO₄, in space group R3."]}, "run_times": {"this_property": ["r²SCAN relaxation in a fixed cell, 5 runs (42 atoms, 100 k-points): from 23 s (2 steps) to 41 s (5 steps) on 16 vCPUs (AMD EPYC), summing to 2.8 min.", "r²SCAN single point with band energies, 3 runs (42 atoms, 3×3×3 k-mesh): from 11 s (bands at 12 k-points) to 18 s (bands at 30 k-points) on 16 vCPUs (AMD EPYC), summing to 47 s.", "Together these used 57 vCPU-minutes."]}}